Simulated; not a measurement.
{"formula": "CH4LiN3", "space_group": "P2_1/c", "property": "infrared spectrum", "method": {"name": "r²SCAN+rVV10, from the harmonic vibrations at Γ and the Born charges, with the response to a field in r²SCAN", "program": "dft", "known_error": "In our tests of r²SCAN on 200 measured infrared and Raman lines of 41 crystals, half of the frequencies were within 1.6% and nine in ten within 7%, soft ones worst, but no intensity was compared with a measurement."}, "notes": ["By symmetry, the optical modes are 27Ag + 27Bg, seen in Raman spectra alone; and 26Au + 25Bu, seen in infrared spectra alone.", "Only a few kinds of bond are examined in naming a mode's motion, so it may also stretch others.", "The lines are at their harmonic, transverse frequencies. Stability away from Γ wasn't calculated. Intensities are areas, averaged over directions and for a mole of the formula as it's written. A relative one has the largest as 100, and is null where symmetry forbids the line. Brackets give the direction of the field that is absorbed. Only the main shares of the kinetic energy are given.", "Harmonic stretches of bonds to H lie several per cent above the real ones.", "The remaining notes are on the crystal's structure and ground state.", "The gap in r²SCAN+rVV10 is typically 20 to 30% too narrow, by our tests."], "structure": {"cell": {"a": 7.145, "b": 4.473, "c": 8.98, "beta": 102.9}, "sites": [["Li", "4e", 0.1498, 0.1202, 0.4806], ["C", "4e", 0.2502, 0.6297, 0.699], ["N", "4e", 0.1184, 0.6593, 0.1554], ["N", "4e", 0.3136, 0.0131, 0.0803], ["N", "4e", 0.3194, 0.5487, 0.8437], ["H", "4e", 0.0889, 0.565, 0.251], ["H", "4e", 0.3163, 0.631, 0.4912], ["H", "4e", 0.4244, 0.1075, 0.3493], ["H", "4e", 0.4389, 0.1284, 0.1151]], "relaxed_in": "r²SCAN+rVV10", "starting_structure": "a measured one from the Crystallography Open Database"}, "values": {"infrared_active_lines": 51, "strongest_line_cm-1": 3155, "its_intensity_km_per_mol": 856, "total_intensity_km_per_mol": 5095, "highest_polar_longitudinal_frequency_cm-1": 3472, "lines": [{"frequency_cm-1": 110, "symmetry": "Au (∥ b)", "relative_intensity": 0, "raman_active": false, "kinetic_energy": "N 74%", "motion": "turns CH₄N₃ groups"}, {"frequency_cm-1": 111, "symmetry": "Ag", "relative_intensity": null, "raman_active": true, "kinetic_energy": "N 70%, C 15%", "motion": "shifts CH₄N₃ groups"}, {"frequency_cm-1": 116, "symmetry": "Bu (⊥ b)", "relative_intensity": 0, "raman_active": false, "kinetic_energy": "N 75%", "motion": "turns CH₄N₃ groups"}, {"frequency_cm-1": 123, "symmetry": "Bg", "relative_intensity": null, "raman_active": true, "kinetic_energy": "N 69%, C 18%", "motion": "shifts CH₄N₃ groups"}, {"frequency_cm-1": 144, "symmetry": "Ag", "relative_intensity": null, "raman_active": true, "kinetic_energy": "N 74%, C 15%", "motion": "shifts CH₄N₃ groups"}, {"frequency_cm-1": 152, "symmetry": "Bg", "relative_intensity": null, "raman_active": true, "kinetic_energy": "N 71%, C 19%", "motion": "shifts CH₄N₃ groups"}, {"frequency_cm-1": 153, "symmetry": "Au (∥ b)", "relative_intensity": 0, "raman_active": false, "kinetic_energy": "N 70%", "motion": "shifts CH₄N₃ groups"}, {"frequency_cm-1": 169, "symmetry": "Bu (⊥ b)", "relative_intensity": 2, "raman_active": false, "kinetic_energy": "N 75%", "motion": "shifts CH₄N₃ groups"}, {"frequency_cm-1": 183, "symmetry": "Bg", "relative_intensity": null, "raman_active": true, "kinetic_energy": "N 74%", "motion": "turns CH₄N₃ groups"}, {"frequency_cm-1": 184, "symmetry": "Ag", "relative_intensity": null, "raman_active": true, "kinetic_energy": "N 80%", "motion": "turns CH₄N₃ groups"}, {"frequency_cm-1": 202, "symmetry": "Ag", "relative_intensity": null, "raman_active": true, "kinetic_energy": "N 74%"}, {"frequency_cm-1": 208, "symmetry": "Au (∥ b)", "relative_intensity": 0, "raman_active": false, "kinetic_energy": "N 70%, C 17%", "motion": "shifts CH₄N₃ groups"}, {"frequency_cm-1": 208, "symmetry": "Ag", "relative_intensity": null, "raman_active": true, "kinetic_energy": "N 72%", "motion": "shifts CH₄N₃ groups"}, {"frequency_cm-1": 209, "symmetry": "Bg", "relative_intensity": null, "raman_active": true, "kinetic_energy": "N 73%", "motion": "turns CH₄N₃ groups"}, {"frequency_cm-1": 217, "symmetry": "Bg", "relative_intensity": null, "raman_active": true, "kinetic_energy": "N 79%"}, {"frequency_cm-1": 221, "symmetry": "Au (∥ b)", "relative_intensity": 0, "raman_active": false, "kinetic_energy": "N 81%", "motion": "turns CH₄N₃ groups"}, {"frequency_cm-1": 244, "symmetry": "Bu (⊥ b)", "relative_intensity": 1, "raman_active": false, "kinetic_energy": "N 85%", "motion": "turns CH₄N₃ groups"}, {"frequency_cm-1": 253, "symmetry": "Bg", "relative_intensity": null, "raman_active": true, "kinetic_energy": "N 83%", "motion": "turns CH₄N₃ groups"}, {"frequency_cm-1": 254, "symmetry": "Ag", "relative_intensity": null, "raman_active": true, "kinetic_energy": "N 84%", "motion": "turns CH₄N₃ groups"}, {"frequency_cm-1": 262, "symmetry": "Au (∥ b)", "relative_intensity": 4, "raman_active": false, "kinetic_energy": "N 80%", "motion": "turns CH₄N₃ groups"}, {"frequency_cm-1": 274, "symmetry": "Bu (⊥ b)", "relative_intensity": 1, "raman_active": false, "kinetic_energy": "N 87%", "motion": "turns CH₄N₃ groups"}, {"frequency_cm-1": 383, "symmetry": "Ag", "relative_intensity": null, "raman_active": true, "kinetic_energy": "Li 86%"}, {"frequency_cm-1": 395, "symmetry": "Bg", "relative_intensity": null, "raman_active": true, "kinetic_energy": "Li 87%"}, {"frequency_cm-1": 405, "symmetry": "Bu (⊥ b)", "relative_intensity": 2, "raman_active": false, "kinetic_energy": "Li 82%"}, {"frequency_cm-1": 414, "symmetry": "Au (∥ b)", "relative_intensity": 16, "raman_active": false, "kinetic_energy": "Li 85%"}, {"frequency_cm-1": 419, "symmetry": "Bg", "relative_intensity": null, "raman_active": true, "kinetic_energy": "Li 80%, N 16%"}, {"frequency_cm-1": 420, "symmetry": "Ag", "relative_intensity": null, "raman_active": true, "kinetic_energy": "Li 84%"}, {"frequency_cm-1": 421, "symmetry": "Bu (⊥ b)", "relative_intensity": 11, "raman_active": false, "kinetic_energy": "Li 86%"}, {"frequency_cm-1": 424, "symmetry": "Au (∥ b)", "relative_intensity": 2, "raman_active": false, "kinetic_energy": "Li 80%, N 17%"}, {"frequency_cm-1": 460, "symmetry": "Bu (⊥ b)", "relative_intensity": 23, "raman_active": false, "kinetic_energy": "Li 82%"}, {"frequency_cm-1": 471, "symmetry": "Au (∥ b)", "relative_intensity": 0, "raman_active": false, "kinetic_energy": "Li 73%, N 20%"}, {"frequency_cm-1": 498, "symmetry": "Ag", "relative_intensity": null, "raman_active": true, "kinetic_energy": "Li 80%"}, {"frequency_cm-1": 510, "symmetry": "Bg", "relative_intensity": null, "raman_active": true, "kinetic_energy": "Li 71%, H 16%"}, {"frequency_cm-1": 581, "symmetry": "Bu (⊥ b)", "relative_intensity": 18, "raman_active": false, "kinetic_energy": "H 75%, N 21%", "motion": "bends CH₄N₃ groups"}, {"frequency_cm-1": 586, "symmetry": "Au (∥ b)", "relative_intensity": 2, "raman_active": false, "kinetic_energy": "N 62%, H 26%", "motion": "bends CH₄N₃ groups"}, {"frequency_cm-1": 588, "symmetry": "Ag", "relative_intensity": null, "raman_active": true, "kinetic_energy": "N 53%, H 36%", "motion": "bends CH₄N₃ groups"}, {"frequency_cm-1": 590, "symmetry": "Bg", "relative_intensity": null, "raman_active": true, "kinetic_energy": "H 57%, N 27%", "motion": "bends CH₄N₃ groups"}, {"frequency_cm-1": 592, "symmetry": "Bg", "relative_intensity": null, "raman_active": true, "kinetic_energy": "N 53%, H 28%", "motion": "bends CH₄N₃ groups"}, {"frequency_cm-1": 602, "symmetry": "Bu (⊥ b)", "relative_intensity": 2, "raman_active": false, "kinetic_energy": "N 62%, H 30%", "motion": "bends CH₄N₃ groups"}, {"frequency_cm-1": 631, "symmetry": "Bu (⊥ b)", "relative_intensity": 2, "raman_active": false, "kinetic_energy": "N 60%, H 31%", "motion": "bends CH₄N₃ groups"}, {"frequency_cm-1": 632, "symmetry": "Ag", "relative_intensity": null, "raman_active": true, "kinetic_energy": "N 60%, H 26%", "motion": "bends CH₄N₃ groups"}, {"frequency_cm-1": 636, "symmetry": "Bg", "relative_intensity": null, "raman_active": true, "kinetic_energy": "N 57%, H 37%", "motion": "bends CH₄N₃ groups"}, {"frequency_cm-1": 640, "symmetry": "Au (∥ b)", "relative_intensity": 0, "raman_active": false, "kinetic_energy": "N 65%, H 22%", "motion": "bends CH₄N₃ groups"}, {"frequency_cm-1": 661, "symmetry": "Au (∥ b)", "relative_intensity": 19, "raman_active": false, "kinetic_energy": "H 89%", "motion": "bends CH₄N₃ groups"}, {"frequency_cm-1": 673, "symmetry": "Ag", "relative_intensity": null, "raman_active": true, "kinetic_energy": "H 86%", "motion": "bends CH₄N₃ groups"}, {"frequency_cm-1": 715, "symmetry": "Ag", "relative_intensity": null, "raman_active": true, "kinetic_energy": "H 69%, N 21%", "motion": "bends CH₄N₃ groups"}, {"frequency_cm-1": 721, "symmetry": "Au (∥ b)", "relative_intensity": 10, "raman_active": false, "kinetic_energy": "H 87%", "motion": "bends CH₄N₃ groups"}, {"frequency_cm-1": 757, "symmetry": "Ag", "relative_intensity": null, "raman_active": true, "kinetic_energy": "C 52%, H 32%", "motion": "bends CH₄N₃ groups"}, {"frequency_cm-1": 761, "symmetry": "Au (∥ b)", "relative_intensity": 1, "raman_active": false, "kinetic_energy": "C 69%, N 20%", "motion": "bends CH₄N₃ groups"}, {"frequency_cm-1": 765, "symmetry": "Bg", "relative_intensity": null, "raman_active": true, "kinetic_energy": "C 65%, N 19%, H 15%", "motion": "bends CH₄N₃ groups"}, {"frequency_cm-1": 768, "symmetry": "Bu (⊥ b)", "relative_intensity": 1, "raman_active": false, "kinetic_energy": "C 63%, H 21%, N 16%", "motion": "bends CH₄N₃ groups"}, {"frequency_cm-1": 809, "symmetry": "Bg", "relative_intensity": null, "raman_active": true, "kinetic_energy": "H 88%", "motion": "bends CH₄N₃ groups"}, {"frequency_cm-1": 822, "symmetry": "Bu (⊥ b)", "relative_intensity": 4, "raman_active": false, "kinetic_energy": "H 94%", "motion": "bends CH₄N₃ groups"}, {"frequency_cm-1": 824, "symmetry": "Ag", "relative_intensity": null, "raman_active": true, "kinetic_energy": "H 71%", "motion": "bends CH₄N₃ groups"}, {"frequency_cm-1": 825, "symmetry": "Au (∥ b)", "relative_intensity": 2, "raman_active": false, "kinetic_energy": "H 85%", "motion": "bends CH₄N₃ groups"}, {"frequency_cm-1": 840, "symmetry": "Bu (⊥ b)", "relative_intensity": 9, "raman_active": false, "kinetic_energy": "H 71%, N 17%", "motion": "bends CH₄N₃ groups"}, {"frequency_cm-1": 856, "symmetry": "Bg", "relative_intensity": null, "raman_active": true, "kinetic_energy": "H 84%", "motion": "bends CH₄N₃ groups"}, {"frequency_cm-1": 893, "symmetry": "Ag", "relative_intensity": null, "raman_active": true, "kinetic_energy": "H 67%, N 25%", "motion": "bends CH₄N₃ groups"}, {"frequency_cm-1": 903, "symmetry": "Bg", "relative_intensity": null, "raman_active": true, "kinetic_energy": "H 66%, N 26%", "motion": "bends CH₄N₃ groups"}, {"frequency_cm-1": 939, "symmetry": "Bu (⊥ b)", "relative_intensity": 10, "raman_active": false, "kinetic_energy": "H 49%, N 46%"}, {"frequency_cm-1": 955, "symmetry": "Au (∥ b)", "relative_intensity": 18, "raman_active": false, "kinetic_energy": "H 50%, N 42%"}, {"frequency_cm-1": 987, "symmetry": "Bg", "relative_intensity": null, "raman_active": true, "kinetic_energy": "N 67%, H 29%", "motion": "stretches C–N symmetrically"}, {"frequency_cm-1": 996, "symmetry": "Au (∥ b)", "relative_intensity": 6, "raman_active": false, "kinetic_energy": "N 50%, H 46%"}, {"frequency_cm-1": 997, "symmetry": "Ag", "relative_intensity": null, "raman_active": true, "kinetic_energy": "N 70%, H 26%", "motion": "stretches C–N symmetrically"}, {"frequency_cm-1": 1013, "symmetry": "Bu (⊥ b)", "relative_intensity": 4, "raman_active": false, "kinetic_energy": "H 53%, N 44%", "motion": "bends CH₄N₃ groups"}, {"frequency_cm-1": 1187, "symmetry": "Bu (⊥ b)", "relative_intensity": 6, "raman_active": false, "kinetic_energy": "H 67%, N 21%", "motion": "bends CH₄N₃ groups"}, {"frequency_cm-1": 1190, "symmetry": "Ag", "relative_intensity": null, "raman_active": true, "kinetic_energy": "H 79%", "motion": "bends CH₄N₃ groups"}, {"frequency_cm-1": 1202, "symmetry": "Bg", "relative_intensity": null, "raman_active": true, "kinetic_energy": "H 62%, N 24%", "motion": "bends CH₄N₃ groups"}, {"frequency_cm-1": 1213, "symmetry": "Au (∥ b)", "relative_intensity": 4, "raman_active": false, "kinetic_energy": "H 77%", "motion": "bends CH₄N₃ groups"}, {"frequency_cm-1": 1235, "symmetry": "Bg", "relative_intensity": null, "raman_active": true, "kinetic_energy": "H 65%, N 28%", "motion": "bends CH₄N₃ groups"}, {"frequency_cm-1": 1240, "symmetry": "Bu (⊥ b)", "relative_intensity": 34, "raman_active": false, "kinetic_energy": "H 64%, N 29%", "motion": "bends CH₄N₃ groups"}, {"frequency_cm-1": 1245, "symmetry": "Ag", "relative_intensity": null, "raman_active": true, "kinetic_energy": "H 61%, N 31%", "motion": "bends CH₄N₃ groups"}, {"frequency_cm-1": 1248, "symmetry": "Au (∥ b)", "relative_intensity": 7, "raman_active": false, "kinetic_energy": "H 63%, N 27%", "motion": "bends CH₄N₃ groups"}, {"frequency_cm-1": 1266, "symmetry": "Au (∥ b)", "relative_intensity": 9, "raman_active": false, "kinetic_energy": "H 66%, N 29%", "motion": "bends CH₄N₃ groups"}, {"frequency_cm-1": 1276, "symmetry": "Bu (⊥ b)", "relative_intensity": 27, "raman_active": false, "kinetic_energy": "H 67%, N 26%", "motion": "bends CH₄N₃ groups"}, {"frequency_cm-1": 1284, "symmetry": "Ag", "relative_intensity": null, "raman_active": true, "kinetic_energy": "H 67%, N 25%", "motion": "bends CH₄N₃ groups"}, {"frequency_cm-1": 1288, "symmetry": "Bg", "relative_intensity": null, "raman_active": true, "kinetic_energy": "H 80%, N 20%", "motion": "bends CH₄N₃ groups"}, {"frequency_cm-1": 1456, "symmetry": "Ag", "relative_intensity": null, "raman_active": true, "kinetic_energy": "C 49%, H 34%, N 18%", "motion": "stretches C–N antisymmetrically"}, {"frequency_cm-1": 1468, "symmetry": "Au (∥ b)", "relative_intensity": 0, "raman_active": false, "kinetic_energy": "C 50%, H 31%, N 19%", "motion": "stretches C–N antisymmetrically"}, {"frequency_cm-1": 1488, "symmetry": "Bu (⊥ b)", "relative_intensity": 44, "raman_active": false, "kinetic_energy": "C 48%, H 37%"}, {"frequency_cm-1": 1514, "symmetry": "Bg", "relative_intensity": null, "raman_active": true, "kinetic_energy": "C 47%, H 39%"}, {"frequency_cm-1": 1584, "symmetry": "Au (∥ b)", "relative_intensity": 24, "raman_active": false, "kinetic_energy": "C 60%, H 22%, N 18%", "motion": "stretches C–N antisymmetrically"}, {"frequency_cm-1": 1588, "symmetry": "Ag", "relative_intensity": null, "raman_active": true, "kinetic_energy": "C 62%, N 20%, H 18%", "motion": "stretches C–N antisymmetrically"}, {"frequency_cm-1": 1589, "symmetry": "Bu (⊥ b)", "relative_intensity": 63, "raman_active": false, "kinetic_energy": "C 60%, H 21%, N 19%", "motion": "stretches C–N antisymmetrically"}, {"frequency_cm-1": 1620, "symmetry": "Bg", "relative_intensity": null, "raman_active": true, "kinetic_energy": "C 61%, N 22%, H 16%", "motion": "stretches C–N antisymmetrically"}, {"frequency_cm-1": 1645, "symmetry": "Au (∥ b)", "relative_intensity": 1, "raman_active": false, "kinetic_energy": "H 89%", "motion": "bends CH₄N₃ groups"}, {"frequency_cm-1": 1647, "symmetry": "Bu (⊥ b)", "relative_intensity": 7, "raman_active": false, "kinetic_energy": "H 90%", "motion": "bends CH₄N₃ groups"}, {"frequency_cm-1": 1704, "symmetry": "Bg", "relative_intensity": null, "raman_active": true, "kinetic_energy": "H 86%", "motion": "bends CH₄N₃ groups"}, {"frequency_cm-1": 1704, "symmetry": "Ag", "relative_intensity": null, "raman_active": true, "kinetic_energy": "H 91%", "motion": "bends CH₄N₃ groups"}, {"frequency_cm-1": 3155, "symmetry": "Bu (⊥ b)", "relative_intensity": 100, "raman_active": false, "kinetic_energy": "H 94%", "motion": "stretches N–H"}, {"frequency_cm-1": 3162, "symmetry": "Ag", "relative_intensity": null, "raman_active": true, "kinetic_energy": "H 94%", "motion": "stretches N–H"}, {"frequency_cm-1": 3186, "symmetry": "Bg", "relative_intensity": null, "raman_active": true, "kinetic_energy": "H 93%", "motion": "stretches N–H"}, {"frequency_cm-1": 3187, "symmetry": "Au (∥ b)", "relative_intensity": 18, "raman_active": false, "kinetic_energy": "H 94%", "motion": "stretches N–H"}, {"frequency_cm-1": 3399, "symmetry": "Ag", "relative_intensity": null, "raman_active": true, "kinetic_energy": "H 92%", "motion": "stretches N–H"}, {"frequency_cm-1": 3403, "symmetry": "Bg", "relative_intensity": null, "raman_active": true, "kinetic_energy": "H 93%", "motion": "stretches N–H"}, {"frequency_cm-1": 3410, "symmetry": "Au (∥ b)", "relative_intensity": 27, "raman_active": false, "kinetic_energy": "H 92%", "motion": "stretches N–H"}, {"frequency_cm-1": 3417, "symmetry": "Bu (⊥ b)", "relative_intensity": 38, "raman_active": false, "kinetic_energy": "H 92%", "motion": "stretches N–H"}, {"frequency_cm-1": 3445, "symmetry": "Ag", "relative_intensity": null, "raman_active": true, "kinetic_energy": "H 94%", "motion": "stretches N–H"}, {"frequency_cm-1": 3445, "symmetry": "Au (∥ b)", "relative_intensity": 4, "raman_active": false, "kinetic_energy": "H 94%", "motion": "stretches N–H"}, {"frequency_cm-1": 3447, "symmetry": "Bu (⊥ b)", "relative_intensity": 2, "raman_active": false, "kinetic_energy": "H 94%", "motion": "stretches N–H"}, {"frequency_cm-1": 3447, "symmetry": "Bg", "relative_intensity": null, "raman_active": true, "kinetic_energy": "H 94%", "motion": "stretches N–H"}, {"frequency_cm-1": 3468, "symmetry": "Au (∥ b)", "relative_intensity": 1, "raman_active": false, "kinetic_energy": "H 94%", "motion": "stretches N–H"}, {"frequency_cm-1": 3468, "symmetry": "Ag", "relative_intensity": null, "raman_active": true, "kinetic_energy": "H 94%", "motion": "stretches N–H"}, {"frequency_cm-1": 3470, "symmetry": "Bu (⊥ b)", "relative_intensity": 4, "raman_active": false, "kinetic_energy": "H 94%", "motion": "stretches N–H"}, {"frequency_cm-1": 3471, "symmetry": "Bg", "relative_intensity": null, "raman_active": true, "kinetic_energy": "H 94%", "motion": "stretches N–H"}]}, "ground_state": {"method": "r²SCAN+rVV10", "program": "dft", "energy_above_hull_meV_per_atom": 10, "magnetic_order": "none"}, "notes_on_the_results": {"notes": ["The Born charges, as means over directions and each element's atoms, are 1.03 for Li, 1.67 for C, −1.34 for N and 0.33 for H. A line's dipole needn't follow from the mean Born charges, since their principal values run from 0.05 to 2.75 for C, from −2.31 to −0.71 for N and from 0.00 to 1.07 for H."]}, "run_times": {"this_property": ["r²SCAN+rVV10 finite-difference Γ-point phonons with their ground state (36 atoms, 36 k-points): 2.4 min on 16 vCPUs (AMD EPYC).", "r²SCAN DFPT permittivity and Born charges with their ground state (36 atoms, 36 k-points, further k-points of its own for the field's response): 15 s on 16 vCPUs (AMD EPYC).", "Together these used 42 vCPU-minutes."]}}